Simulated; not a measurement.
{"formula": "KH7C3O3", "space_group": "C2/m", "property": "dielectric response", "method": {"name": "r²SCAN perturbation theory for the field, and r²SCAN+rVV10 finite displacements for the vibrations, at 0 K", "program": "dft"}, "notes": ["Any group that turns in the real crystal, and would add to the static permittivity, is held here in one orientation.", "The indices and the reflectance, at normal incidence, hold well below the gap and above the vibrations, and the polarisability is by Clausius and Mossotti's relation. A single permittivity is a mean over directions, and the single index and the reflectance follow from the mean electronic permittivity. The principal indices are listed lowest first, and the birefringence is their spread.", "Tensors have x along a and y in the plane of a and b, and a Born tensor is that of the atom at its site's listed position, with a row for each direction of the field. An element's sites are numbered in the structure's order.", "The listed frequencies are harmonic, at Γ and transverse, with each degenerate set given once. Stability away from Γ wasn't calculated.", "The remaining notes are on the crystal's structure and ground state.", "The gap in r²SCAN+rVV10 is typically 20 to 30% too narrow, by our tests."], "caution": "Some of these results are doubtful; see the notes after them.", "structure": {"cell": {"a": 7.339, "b": 7.347, "c": 8.872, "beta": 92.93}, "sites": [["K", "4i", 0.213, 0, 0.4367], ["H", "4i", 0.3718, 0, 0.9247], ["H", "8j", 0.0129, 0.3215, 0.6821], ["H", "8j", 0.0893, 0.1648, 0.9035], ["H", "8j", 0.2249, 0.2107, 0.1624], ["C", "4i", 0.2988, 0, 0.8116], ["C", "8j", 0.1834, 0.1732, 0.8108], ["O", "4i", 0.4205, 0, 0.6956], ["O", "8j", 0.0863, 0.2022, 0.6709]], "relaxed_in": "r²SCAN+rVV10", "starting_structure": "a measured one from the Crystallography Open Database"}, "values": {"static_permittivity": 4.35, "electronic_permittivity": 2.51, "ionic_permittivity": 1.84, "refractive_index": 1.58, "principal_refractive_indices": [1.57, 1.587, 1.592], "birefringence": 0.021, "reflectance_below_the_gap": 0.051, "electronic_polarisability_Å3_per_formula_unit": 9.53, "static_permittivity_tensor": [[4.08, 0, -0.15], [0, 5.57, 0], [-0.15, 0, 3.38]], "electronic_permittivity_tensor": [[2.51, 0, -0.02], [0, 2.53, 0], [-0.02, 0, 2.48]], "born_charges_e": [{"site": "K", "mean": 1.21, "tensor": [[1.18, 0, -0.04], [0, 1.16, 0], [0, 0, 1.3]]}, {"site": "H1", "mean": -0.15, "tensor": [[-0.07, 0, -0.04], [0, -0.01, 0], [-0.12, 0, -0.38]]}, {"site": "H2", "mean": 0.86, "tensor": [[0.84, -0.87, -0.13], [-0.72, 1.5, 0.11], [-0.07, 0.05, 0.23]]}, {"site": "H3", "mean": -0.11, "tensor": [[-0.14, -0.02, 0.11], [0.03, 0.03, 0.03], [0.2, 0.06, -0.23]]}, {"site": "H4", "mean": -0.13, "tensor": [[-0.1, -0.2, -0.09], [-0.15, -0.25, 0.01], [-0.12, -0.08, -0.03]]}, {"site": "C1", "mean": 0.7, "tensor": [[0.85, 0, -0.47], [0, 0.3, 0], [-0.5, 0, 0.94]]}, {"site": "C2", "mean": 0.62, "tensor": [[0.56, 0.09, 0.42], [-0.03, 0.37, -0.21], [0.36, -0.23, 0.94]]}, {"site": "O1", "mean": -1.59, "tensor": [[-1.71, 0, 0.54], [0, -1.84, 0], [0.47, 0, -1.23]]}, {"site": "O2", "mean": -1.33, "tensor": [[-1.29, 0.55, -0.31], [0.53, -1.46, 0.15], [-0.3, 0.12, -1.23]]}], "infrared_active_frequencies_cm-1": [99, 125, 166, 192, 194, 200, 213, 236, 353, 432, 446, 542, 781, 805, 911, 978, 992, 1059, 1127, 1144, 1194, 1233, 1273, 1283, 1320, 1338, 1368, 1379, 1475, 1493, 1547, 1566, 2267, 2478, 2824, 2904, 2910, 2944, 2948], "permittivity_that_each_adds": [0.39, 0.11, 0.0, 0.21, 0.07, 0.18, 0.19, 0.04, 0.01, 0.05, 0.17, 0.04, 0.0, 0.02, 0.0, 0.0, 0.02, 0.03, 0.0, 0.02, 0.01, 0.02, 0.0, 0.0, 0.0, 0.01, 0.01, 0.0, 0.0, 0.0, 0.0, 0.0, 0.14, 0.06, 0.0, 0.0, 0.0, 0.0, 0.0], "other_optical_frequencies_cm-1": [59, 87, 104, 117, 140, 161, 167, 189, 195, 197, 245, 353, 431, 433, 541, 786, 811, 902, 973, 999, 1071, 1125, 1158, 1195, 1235, 1265, 1274, 1313, 1340, 1378, 1378, 1480, 1503, 1557, 1559, 2265, 2484, 2822, 2909, 2916, 2932, 2948], "highest_polar_longitudinal_frequency_cm-1": 2956}, "ground_state": {"method": "r²SCAN+rVV10", "program": "dft", "energy_above_hull_meV_per_atom": 167, "magnetic_order": "none"}, "notes_on_the_results": {"notes": ["Light that passes straight through the layers has indices of 1.583 and 1.592, which differ by 0.009.", "For a field straight across the layers the static permittivity is 3.38. Of the 1.84 that the ions add to the mean permittivity, 0.39 comes from the vibration at 99 cm⁻¹ (kinetic energy 42% K, 29% O and 22% C), 0.21 from that at 192 cm⁻¹ (45% K, 40% O and 10% C) and 0.19 from that at 213 cm⁻¹ (48% O and 39% K). The polar vibrations' mean frequency, weighted by what each adds and taken over inverse squares, is 168 cm⁻¹.", "The lowest optical vibration's kinetic energy is 49% C, 40% O and 11% H, and the highest one's 91% H.", "A proton lies in a short hydrogen bond, which harmonic vibrations describe poorly.", "The structure's symmetry forbids piezoelectricity."], "on_the_method": {"known_error": "In our tests against measurements, in r²SCAN, electronic permittivities of main-group and closed-shell compounds were typically 4% too high (65 crystals), and static ones under 20 were 4% off (85, mostly measured at room temperature), but no tested crystal was molecular or hydrogen-bonded."}}, "run_times": {"this_property": ["r²SCAN+rVV10 finite-difference Γ-point phonons with their ground state (28 atoms, 36 k-points): 84 s on 16 vCPUs (AMD EPYC).", "r²SCAN DFPT permittivity and Born charges with their ground state (28 atoms, 36 k-points, further k-points of its own for the field's response): 10 s on 16 vCPUs (AMD EPYC).", "Together these used 25 vCPU-minutes."]}}